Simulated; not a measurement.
{"formula": "TlCl", "space_group": "Pm-3m", "property": "relaxed structure and ground state", "method": {"name": "BEEF-vdW", "program": "VASP 6.6.1", "in_general": "The crystal is relaxed with density functional theory in VASP, a plane-wave PAW code, using BEEF-vdW, a nonlocal van der Waals functional that was trained on molecules, solids and surfaces, with spin. DFT starts from a learned potential's guess (PET-MAD or PET-OMat) where that lies near the starting structure, and from the starting structure too where the guess goes far. A few collinear magnetic orders are tried wherever a moment survives, and the relaxation keeps the starting symmetry unless such an order lowers it. All this is at 0 K, for perfectly ordered crystals, without zero-point energy, spin–orbit coupling or a Hubbard U. VASP gives the energies, forces and stresses, and our own optimiser moves the atoms and the cell, with the stress corrected for the finite cutoff.", "caveats": ["Spin–orbit coupling, which is left out, may narrow this gap. In our tests on 202 insulators with thallium, pooled over methods from PBE and r²SCAN to hybrids and G₀W₀, it took 0.15 eV off the gap in the median, and up to 1.0."]}, "structure": {"cell": {"a": 3.961}, "sites": [["Tl", "1a", 0, 0, 0], ["Cl", "1b", 0.5, 0.5, 0.5]], "relaxed_in": "BEEF-vdW", "starting_structure": "a measured one from the Crystallography Open Database", "before_relaxation": {"space_group": "Pm-3m", "cell": {"a": 3.834}, "sites": [["Tl", "1a", 0, 0, 0], ["Cl", "1b", 0.5, 0.5, 0.5]]}}, "values": {"volume_Å3_per_atom": 31.06, "density_g_per_cm3": 6.41, "formation_energy_eV_per_atom": -1.149, "band_gap_eV": 2.49, "least_direct_gap_eV": 2.49, "magnetic_order": "none"}, "measured": ["Measured at an unlisted temperature: a = 3.834 Å (Wyckoff, Crystal Structures, volume 1, 1963; COD 9008794). That cell is probably in the old kX units, and so may be 0.2% too short. The relaxed volume is 10.3% larger."], "notes_on_the_results": {"notes": ["Relaxed TlCl: space group Pm-3m, 2 atoms in the primitive cell, 31.06 Å³ per atom, 6.41 g/cm³", "Neighbours: Tl has 8 Cl at 3.43 Å [TlCl₈ cube]. Cl has 8 Tl at 3.43 Å. The shortest Tl–Tl distance is 3.96 Å.", "Formation energy: −1.149 eV per atom, from hcp Tl (space group P6_3/mmc) and Cl₂ molecules.", "Magnetism: no moments survive from a start with parallel spins.", "Band gap (BEEF-vdW): 2.49 eV, direct, at X. Spin–orbit coupling, which is left out, may narrow this gap. In our tests on 202 insulators with thallium, pooled over methods from PBE and r²SCAN to hybrids and G₀W₀, it took 0.15 eV off the gap in the median, and up to 1.0."]}, "run_times": {"this_calculation": ["The learned potential PET-MAD, first guess at the structure, which DFT may not use (2 atoms): 14 s on 4 vCPUs (AMD EPYC).", "VASP, BEEF-vdW single point (2 atoms, 5×5×5 k-mesh, spin-polarised, light settings): 13 s on 16 vCPUs (Intel Xeon).", "The learned potential PET-OMat, finite-difference Hessian to precondition DFT's relaxation, 2 runs (2 atoms): 8 to 9 s each on 4 vCPUs (AMD EPYC).", "VASP, BEEF-vdW relaxation, 2 runs (2 atoms): 36 s (5×5×5 k-mesh, 4 steps) and 59 s (500 k-points, 3 steps) on 16 vCPUs (AMD EPYC).", "VASP, BEEF-vdW single point with band energies (2 atoms, 128 k-points, bands at 49 k-points): 20 s on 16 vCPUs (Intel Xeon).", "Together these used 36 vCPU-minutes."]}}